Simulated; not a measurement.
{"fragment": "TiNF", "formula": "TiNF", "face": "TiN(100)", "about": "Part of a network of reactions for the thermal atomic layer deposition of TiN on itself. The slab was cut from the crystal at rev-vdW-DF2's lattice (a = 4.230 Å), and is 6.4 Å thick, with its lowest 50% of atoms held and N and Ti outermost. In rev-vdW-DF2 it had the lowest surface energy of 6 endings with the film's own formula, of 6 low-index faces that aren't polar, each in its smallest cell. In rev-vdW-DF2's tests of this slab with Cl, CO and an adatom, a finer k-mesh than the energies' moved an energy of adsorption by up to 0.03 eV (1.4%), a wider cell (where the site was the same) by 0.010 eV (0.5%), and more held layers by 0.12 eV (6.2%), where the percentages are of those energies' mean size. Its low work function can bring the program's warning of density in the vacuum, but 7.5 Å more vacuum moved the energies of NH₃, NH₂ and Br by under 0.001 eV (0.1% of their binding). Vibrations are taken on a rigid slab, so by the reduced mass the stretch of a bond to one of its N, other than H's, can be a quarter or more too low.", "method": "Plane-wave PAW DFT. rev-vdW-DF2 made the structures and vibrations, from starts that learned potentials proposed, and r²SCAN+rVV10, optB88-vdW and RPBE are single points on those structures. optB88-vdW is close kin to rev-vdW-DF2, so their agreement shows little, and RPBE has no dispersion, so it binds large fragments too weakly. A star marks what is adsorbed. Each fragment is alone in its cell on a clean face, where a film that grows is crowded and rough. Energies are electronic, with no zero-point energy unless they say so. The slab is Ti48N48, with its lowest 48 atoms held, in a cell of 1.07 nm² by 22.5 Å, with a dipole correction. Its k-mesh is 2×2 shifted for structures and 3×3 for energies, which are extrapolated from a Gaussian smearing of 0.2 eV. Each energy had a search for lower electronic states. rev-vdW-DF2's also tested for a magnet, and the other methods have spin only where it found one. Free molecules and solids were relaxed in rev-vdW-DF2 too, in cells and meshes of their own, and each method has one cutoff for them and the slab. Atoms count as bonded within 1.22 times the sum of their covalent radii plus 0.1 Å, and hollows of different stacking aren't told apart. Wavenumbers are with the slab held still, so by the reduced mass the stretch of a bond to one of its atoms is too low, by up to about half where that atom is much the lighter.", "search": "The learned potential PET-MAD relaxed 112 starts, which were made by docking it at random sites. It then tried 64 changes to the lowest. Another learned potential relaxed 144 more starts. DFT relaxed 3 of the proposed structures.", "known_errors": ["Against 9 binding energies of H, O and small molecules on Ru, Rh and Ir, derived from measurements, the mean absolute error was 0.33 eV (29% of the mean size) in rev-vdW-DF2, 0.49 (43%) in r²SCAN+rVV10, 0.33 (29%) in optB88-vdW and 0.29 (25%) in RPBE. In rev-vdW-DF2, all of them were too strong. RPBE's error is mostly that of NH₃ and two alkanes, which it binds too weakly or not at all. In rev-vdW-DF2, 7 differences between them of over 0.2 eV (0.61 on average) were 25% off, and 100% had the right sign. So rev-vdW-DF2 missed our pass mark (0.2 eV and 25%, with differences under 50% off and 85% right in sign). Trends between faces are barely tested. No measured case had a halogen, a precursor or a large ligand, or was on Mo or a compound.", "In all 26 whole reactions that were checked against tabulated enthalpies (of metal halides, carbonyls and RuO₄), all four methods put the way from the gaseous precursor to the film too far uphill, by a mean 1.6 to 1.9 eV a molecule (47% to 57% of the mean size). Their spread doesn't show this error, and how it's shared among the steps is unknown.", "A random 75 early fragments were searched again, about three times as hard and from another seed. In rev-vdW-DF2 that found a state over 0.1 eV lower (3% of a mean formation energy) in 6 of them, by at most 0.8 eV. The larger ones among them had had about 50 to 65 starts on PET-MAD, where later ones have 112."], "formation_energy_eV": {"reaction": "Ti(solid) + HF(g) + NH3(g) → TiNF* + 2 H2(g)", "rev-vdW-DF2": -1.55, "r²SCAN+rVV10": -1.82, "optB88-vdW": -1.89, "RPBE": -0.87, "range": "1.02 eV, 67% of their mean size (0.34 eV without RPBE)", "signs": "agree"}, "in_rev-vdW-DF2": {"bonded": "Ti to 1 N and 4 Ti; F to 1 Ti; N to 1 Ti", "bonds_to_the_slab_Å": {"Ti1–N(s)": [1.91], "Ti1–Ti(s)": [2.74, 2.94, 2.97, 3.01], "F2–Ti(s)": [2.14], "N3–Ti(s)": [1.81]}, "own_bonds_Å": {"Ti1–F2": 1.99, "Ti1–N3": 1.81}, "bader_charge_e": -0.63, "bader_charges_e": {"Ti1": 1.41, "F2": -0.78, "N3": -1.26}, "work_function_eV": {"clean": 3.17, "with_it": 3.88}, "d_band_centre_of_the_bonded_atoms_when_clean_eV": 0.79, "largest_move_of_a_slab_atom_Å": 0.45, "wavenumbers_cm-1": "60 134 183 188 236 304 468 620 731", "poses_and_their_eV_above_it_on_the_structures_mesh": [["Ti to 1 N and 4 Ti; F to 1 Ti; N to 1 Ti", 0.0], ["Ti to 1 N and 4 Ti; F to 1 Ti; N to 1 Ti", 0.02]], "structure_Å": "Ti1 0.00 0.00 1.90; F2 0.36 -1.95 2.08; N3 -0.38 1.76 2.06; Ti(s) 0.40 -2.16 -0.05; Ti(s) -0.46 2.18 0.29; Ti(s) 2.14 0.48 -0.11; Ti(s) -2.20 -0.39 -0.11; N(s) -0.03 0.03 -0.01"}, "run_times": ["a search for a fragment's poses with the learned potential PET-MAD (99 atoms): 422 s on 16 vCPUs (AMD EPYC).", "relaxations with a learned potential, and not DFT (99 atoms): 17 s on one shared H100.", "rev-vdW-DF2 relaxation of a slab, 4 runs (96 to 99 atoms): 72 to 476 s each on 16 vCPUs (Intel Xeon).", "rev-vdW-DF2 single point on a slab, with a search for lower electronic states, 3 runs (96 to 99 atoms): 50 to 341 s each on 16 vCPUs (AMD EPYC, Intel Xeon).", "r²SCAN+rVV10 single point on a slab, with a search for lower electronic states, 2 runs (96 to 99 atoms): 131 to 156 s each on 16 vCPUs (AMD EPYC).", "optB88-vdW single point on a slab, with a search for lower electronic states, 2 runs (96 to 99 atoms): 46 to 105 s each on 16 vCPUs (AMD EPYC, Intel Xeon).", "RPBE single point on a slab, with a search for lower electronic states, 2 runs (96 to 99 atoms): 47 to 58 s each on 16 vCPUs (AMD EPYC, Intel Xeon).", "rev-vdW-DF2 force constants of an adsorbate by finite differences in the DFT code (99 atoms): 1,244 s on 16 vCPUs (Intel Xeon)."]}